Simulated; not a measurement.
{"formula": "In3Ga2", "space_group": "C2/c", "property": "electric field gradients and quadrupole couplings", "method": {"name": "r²SCAN", "program": "dft", "known_error": "In our tests on 74 crystals, 83 quadrupole couplings of various elements lay typically 10% from the measured ones, and within 25% four times in five, though small ones can be far off."}, "notes": ["The gradients are for atoms at rest. Vzz is the tensor's principal value of largest size. A coupling is the size of eQVzz/h, for the isotope's tabulated quadrupole moment Q (Stone, IAEA, INDC(NDS)-0833, 2021). A site's number counts its element's sites in the structure's order.", "Spin–orbit coupling is left out, which can move the gradients at and beside In. In our tests it moved some heavy elements' by next to nothing, and Bi's in Bi₂Se₃ by over half."], "caution": "Some of these results are doubtful; see the notes after them.", "structure": {"cell": {"a": 9.317, "b": 9.039, "c": 5.977, "beta": 70.88}, "sites": [["In", "4e", 0, 0.0577, 0.25], ["In", "8f", 0.1652, 0.3806, 0.4311], ["Ga", "8f", 0.1465, 0.3102, 0.9243]], "relaxed_in": "r²SCAN", "starting_structure": "a calculated one from the Alexandria database"}, "values": {"sites": {"In1": {"Vzz_1e21_V_per_m2": -6.06, "asymmetry": 0.31, "isotope": "115In", "quadrupole_coupling_size_MHz": 113, "highest_NQR_line_MHz": 18.7}, "In2": {"Vzz_1e21_V_per_m2": 4.84, "asymmetry": 0.9, "isotope": "115In", "quadrupole_coupling_size_MHz": 90.4, "highest_NQR_line_MHz": 14.0}, "Ga": {"Vzz_1e21_V_per_m2": -4.15, "asymmetry": 0.46, "Vzz_axis": "at 27° to its shortest bond (to Ga)", "isotope": "69Ga", "quadrupole_coupling_size_MHz": 17.2, "highest_NQR_line_MHz": 8.89}}}, "ground_state": {"method": "r²SCAN", "program": "dft", "energy_above_hull_meV_per_atom": 47, "magnetic_order": "none"}, "notes_on_the_results": {"notes": ["By Löwdin's projections, Ga's p orbital along the axis of Vzz holds 0.73 electrons, and the two across it 0.67 each on average. These counts move charge from anions to cations, so they compare only between sites with like neighbours, and to about 0.03 electron. In our tests an imbalance of under 0.2 electron followed the gradient poorly.", "At In1 and In2, a coarser mesh of k-points may change the gradient by up to a quarter, or by 0.04 × 10²¹ V/m² where it is small.", "Where the asymmetry is near 1, Vzz's sign and axis say little.", "The remaining notes are on the crystal's structure and ground state.", "The crystal's relaxation moved far from the starting structure."]}, "run_times": {"this_property": ["r²SCAN single point with electric field gradients, 2 runs (10 atoms): 17 s (800 k-points) and 46 s (1,764 k-points) on 16 vCPUs (AMD EPYC).", "r²SCAN single point (10 atoms, 448 k-points): 17 s on 16 vCPUs (AMD EPYC).", "Together these used 21 vCPU-minutes."]}}